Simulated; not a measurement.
{"formula": "AgPu4O12", "space_group": "C2/m", "property": "band gap", "method": {"name": "HSE06, without phonons or spin–orbit coupling", "program": "dft", "known_error": "We have no test on such magnets, and in our tests on four magnetic dioxides of actinides HSE06 missed the measured gap by 0.3 eV on average."}, "notes": ["The least direct gap is taken within one spin.", "HSE06's band edges were sought on its k-mesh, at points where the ground state's bands lie at or near their edges, and where its own levels pointed to a narrower gap. So a place that symmetry doesn't fix is usually taken from those bands, and is only rough.", "HSE06 with spin–orbit coupling isn't set up here for magnets.", "Spin–orbit coupling, which is left out, splits a partly filled f shell, and may change this gap markedly.", "Coordinates of k are in the reciprocal axes of the conventional cell.", "The remaining notes are on the crystal's structure and ground state.", "A partly filled 5f shell has several states in r²SCAN, and a calculation can end in one that is up to 0.1 eV per atom above the lowest, with another gap and another ranking of the magnetic orders. An order of the 5f electrons can distort a crystal far more here than it really does: in our tests it strained a cubic one by 3.5%.", "r²SCAN puts the filled 5f levels of plutonium too high and the empty ones too low, which can close a gap, and then makes its magnetic order unreliable.", "Without a U, r²SCAN can turn an insulating oxide or halide with moments into a metal.", "r²SCAN can give a metal moments that are too large, or that the real one lacks, and can choose the wrong order."], "caution": "Some of these results are doubtful; see the notes after them.", "structure": {"cell": {"a": 8.252, "b": 11.331, "c": 7.23, "beta": 123.17}, "sites": [["Ag", "2a", 0, 0, 0], ["Pu", "2c", 0, 0, 0.5], ["Pu", "2d", 0, 0.5, 0.5], ["Pu", "4e", 0.25, 0.25, 0], ["O", "4g", 0, 0.1932, 0], ["O", "4i", 0.1794, 0, 0.4236], ["O", "8j", 0.0683, 0.3849, 0.7129], ["O", "8j", 0.1887, 0.1352, 0.7863]], "relaxed_in": "r²SCAN", "starting_structure": "a calculated one from the Alexandria database"}, "values": {"band_gap_eV": 1.15, "gap_type": "indirect, but nearly direct", "valence_top_at": "near k = (0.6, 0.33, −0.5)", "conduction_bottom_at": "near k = (0.4, 0, −0.25)", "least_direct_gap_eV": 1.17, "least_direct_gap_at": "near k = (0.6, 0.33, −0.5)", "band_gap_with_spin_orbit_eV": null}, "ground_state": {"method": "r²SCAN", "program": "dft", "energy_above_hull_meV_per_atom": 91, "band_gap_eV": 0.0, "band_gap_with_spin_orbit_eV": 0.0, "magnetic_order": "ferrimagnetic"}, "notes_on_the_results": {"notes": ["At their nearest, the two edges' k-points lie 0.29 Å⁻¹ apart.", "Both edges belong to the majority spin.", "HSE06's state is the lower of two that were found with the d or f orbitals filled differently, by 2 meV per atom.", "The structure was relaxed as a metal's, since r²SCAN leaves it no gap.", "The remaining notes are on the crystal's structure and ground state.", "The crystal's relaxation began in space group I4/mmm with 17 atoms in the primitive cell, and didn't keep that symmetry.", "The ground state's moments on plutonium are the spins alone, without the orbital moments that spin–orbit coupling brings. The real moments on plutonium, and their order, may be quite different, or they may vanish.", "Spin–orbit coupling takes the ground state's density of states at the Fermi level from 0.07 to 0.15 per eV per atom."]}, "run_times": {"this_property": ["HSE06 single point with band energies, 4 runs (17 atoms, 60 k-points, bands at 9 k-points, spin-polarised): 13 to 60 min each on 16 vCPUs (Intel Xeon), summing to 2.3 h.", "PBEsol+U single point, 5 runs (17 atoms, 2×2×2 k-mesh, spin-polarised): 38 to 89 s each on 4 vCPUs (Intel Xeon), summing to 5.0 min.", "PBEsol+U search for the lowest filling of the orbitals (17 atoms, 2×2×2 k-mesh, spin-polarised, light settings): 5.5 min on 4 vCPUs (Intel Xeon).", "Together these used 38 vCPU-hours."]}}